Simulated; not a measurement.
{"subject": "a clean grain boundary", "material": "Rh (fcc)", "boundary": "Σ29 (520)[001] symmetric tilt boundary", "method": "Plane-wave PAW DFT in our DFT code, at 0 K, without vibrations or spin–orbit coupling. The cell is a periodic bicrystal of 66 atoms, with two equivalent boundaries about 12 Å apart. r²SCAN relaxed its atoms (to 0.01 eV/Å, from a shaken start in place of the program's test for saddles) and its third vector, with the other two held at r²SCAN's bulk lattice. The boundary's energy is the bicrystal's excess over the perfect crystal, on the same k-points in the plane. The work of separation is the energy to part one boundary into two faces in the same repeat, so it has no plastic work and no larger reconstruction. The faces are as the cut leaves them, and may keep part of the boundary. r²SCAN relaxed the faces on a coarser mesh, and their energy is on the bicrystal's. The values in PBEsol and RPBE are single points on r²SCAN's structures, scaled evenly to each method's own bulk volume. The bicrystal's mesh has 96 k-points, a Gaussian smearing of 0.15 eV is extrapolated to none, and the smooth cutoff's middle is 450 eV in r²SCAN, 450 eV in PBEsol and 450 eV in RPBE. The search for lower electronic states was on for these energies.", "search": "Potentials only proposed the structures. 2,562 trials, many with annealing, varied the grains' slide and the boundary's number of atoms, in repeats of up to 2 coincidence cells. Most ran on the learned potential NEP89, and the learned potential PET-MAD ranked the best. The first two searches, which were independent, ended on the same energy. r²SCAN relaxed 7 candidates, and this is the lowest that ended soundly, or the simplest within 0.003 J/m² plus 0.7% of it. The cut is the weakest that the potential found among 54 flat and wavy ones, with the two weakest compared in r²SCAN.", "lab_check": "This sort missed its lab check, of clean boundaries in metals. The median of three of our higher-energy boundaries stood for a polycrystal. The energies were measured hot, and ours are at 0 K. Works of separation are unchecked.", "our_tests": "These are of samples from all our crystals. Of 62 boundaries searched again, about three times as long and from other seeds, 4 fell by 3 to 5% in energy and no other by over 1%. In 30, grains 1.7 times as thick changed the energy by 1.3% on average (at most 6.5%), and the excess volume by 0.03 Å (10% of its mean). Relaxing 13 again, with no symmetry and the program's own tolerances and test for saddles, left 12 within 0.5%, while one grain of the other transformed. On six, VASP's r²SCAN was within 3% of our DFT code's in the work of separation, and in the energy within 4%, or 0.003 J/m² for a twin of 0.02.", "geometry": {"relation": "The upper grain is the lower one turned by 180° about the boundary's normal.", "disorientation_deg": 43.6, "lower_grain's_directions": {"x": "[001]", "y": "[2-50]"}, "r²SCAN_lattice_constants_A": [3.801, 3.801, 3.801], "in_series": ["symmetric tilt about [001], at 43.6° (the tilt angle, which is 0° on (100))"]}, "boundary_energy_J_m2": {"r²SCAN": 1.619, "PBEsol": 1.805, "RPBE": 1.461}, "work_of_separation_J_m2": {"r²SCAN": 3.98, "PBEsol": 4.28, "RPBE": 3.11}, "agreement": "The methods agree on the sign of the boundary's energy, and span 21% of r²SCAN's value. The methods agree on the sign of the work of separation, and span 29% of r²SCAN's value.", "r²SCAN_form": {"about": "A bond joins atoms within 3.24 Å. An atom is disturbed if its nearest shells, of twelve or more atoms, lie, as a root mean square, over a tenth of the shortest bond from their places in either grain. A hole's radius is the distance from its middle to the nearest nucleus. Counts are for one boundary.", "excess_volume_A3_per_A2": 0.36, "repeat_in_coincidence_cells": 1, "repeat's_area_A2": 38.9, "the_boundary's_plane_is": "no mirror or glide plane", "disturbed_atoms_per_nm2": 33.4, "net_bonds_missing_per_nm2": 20.6, "bonds_cut_in_separation_per_nm2": 41.1, "shortest_distances_A": {"bicrystal": {"Rh–Rh": 2.33}, "bulk": {"Rh–Rh": 2.69}}, "roomiest_hole's_radius_A": {"bicrystal": 2.16, "bulk": 1.9}}, "r²SCAN_sites": {"about": "The 12 most disturbed of the boundary's unlike sites, and then the bulk's.", "columns": ["element", "height_over_the_boundary_A", "in_each_repeat", "bonds", "shortest_bond_A", "mean_bond_A", "voronoi_volume_A3", "bader_charge_e"], "rows": [["Rh", -0.36, 1, 12, 2.57, 2.82, 16.0, -0.02], ["Rh", 0.79, 1, 11, 2.54, 2.75, 15.0, -0.03], ["Rh", -0.38, 1, 11, 2.45, 2.72, 14.2, -0.04], ["Rh", 0.73, 1, 10, 2.33, 2.64, 13.6, -0.02], ["Rh", -0.83, 1, 10, 2.69, 2.73, 16.2, 0.01], ["Rh", -1.67, 1, 10, 2.54, 2.64, 14.5, -0.01], ["Rh", 1.14, 1, 11, 2.67, 2.76, 15.8, 0.0], ["Rh", -1.52, 1, 10, 2.33, 2.67, 14.5, 0.01], ["Rh", 1.99, 1, 10, 2.45, 2.63, 14.2, 0.0], ["Rh", 1.42, 1, 11, 2.57, 2.72, 15.3, 0.02], ["Rh", -2.28, 1, 11, 2.63, 2.71, 14.9, -0.02], ["Rh", 2.52, 1, 11, 2.63, 2.68, 14.4, 0.0], ["Rh", "bulk", null, 12, 2.69, 2.69, 13.7, 0.0]]}, "r²SCAN_other_forms": [{"repeat_in_coincidence_cells": 2, "boundary_energy_J_m2": 1.671, "excess_volume_A3_per_A2": 0.37}, {"repeat_in_coincidence_cells": 2, "boundary_energy_J_m2": 1.673, "excess_volume_A3_per_A2": 0.38}], "r²SCAN_structure": {"about": "The relaxed bicrystal, in Cartesian Å. One boundary lies at z = 12.01, and the other at about 0.", "cell": [[3.801, 0.0, 0.0], [-1.9, 10.233, 0.0], [0.0, 0.0, 24.02]], "atoms": ["Rh 0.95 0.32 0.73", "Rh 2.85 4.60 0.79", "Rh 0.95 8.66 1.14", "Rh 0.95 2.79 1.42", "Rh -0.95 6.95 1.99", "Rh 2.85 0.98 2.27", "Rh 0.95 5.21 2.52", "Rh -0.95 9.42 2.99", "Rh 2.85 3.46 3.22", "Rh 0.95 7.67 3.67", "Rh 0.95 1.70 3.98", "Rh -0.95 5.89 4.38", "Rh 0.95 10.15 4.73", "Rh 0.95 4.16 5.04", "Rh -0.95 8.38 5.41", "Rh 2.85 2.42 5.72", "Rh 0.95 6.62 6.14", "Rh 0.95 0.64 6.43", "Rh 2.85 4.87 6.86", "Rh 0.95 9.09 7.20", "Rh 0.95 3.11 7.49", "Rh -0.95 7.34 7.91", "Rh 2.85 1.36 8.15", "Rh 0.95 5.57 8.62", "Rh -0.95 9.81 8.91", "Rh 2.85 3.80 9.31", "Rh 0.95 8.02 9.73", "Rh 0.95 2.04 9.97", "Rh -0.95 6.24 10.34", "Rh 2.85 0.30 10.49", "Rh 0.95 4.53 11.18", "Rh 2.85 2.66 11.63", "Rh -0.95 8.45 11.65", "Rh 0.95 9.91 12.74", "Rh -0.95 5.63 12.80", "Rh 0.95 1.57 13.15", "Rh 0.95 7.44 13.43", "Rh 2.85 3.28 14.00", "Rh -0.95 9.25 14.28", "Rh 0.95 5.03 14.53", "Rh 2.85 0.82 15.00", "Rh -0.95 6.77 15.23", "Rh 0.95 2.57 15.68", "Rh 0.95 8.53 15.99", "Rh 2.85 4.34 16.39", "Rh 0.95 0.08 16.74", "Rh 0.95 6.08 17.05", "Rh 2.85 1.86 17.42", "Rh -0.95 7.81 17.73", "Rh 0.95 3.61 18.15", "Rh 0.95 9.59 18.44", "Rh -0.95 5.36 18.87", "Rh 0.95 1.15 19.21", "Rh 0.95 7.12 19.50", "Rh 2.85 2.89 19.92", "Rh -0.95 8.87 20.16", "Rh 0.95 4.67 20.63", "Rh 2.85 0.43 20.92", "Rh -0.95 6.44 21.32", "Rh 0.95 2.22 21.74", "Rh 0.95 8.19 21.98", "Rh 2.85 3.99 22.35", "Rh -0.95 9.94 22.50", "Rh 0.95 5.70 23.19", "Rh -0.95 7.57 23.64", "Rh 2.85 1.78 23.66"]}, "notes_on_the_results": {"doubts": ["In r²SCAN the cleaved cell is spin-polarised."]}, "run_times": ["search for the boundary's low forms, on the learned potential NEP89 (in LAMMPS) and the learned potential PET-MAD, 2 runs: 532 to 772 s each on 16 vCPUs (AMD EPYC, Intel Xeon).", "r²SCAN relaxation of the bulk, in our DFT code (1 atoms): 15 s on 16 vCPUs (AMD EPYC).", "r²SCAN relaxation of one form of the boundary, with single points of it and of the perfect crystal, in our DFT code, 3 runs (66 to 68 atoms): 251 to 384 s each on 16 vCPUs (AMD EPYC).", "r²SCAN relaxation of one form of the boundary, with single points of it and of the perfect crystal, in our DFT code, 4 runs (130 to 136 atoms): 400 to 462 s each on 32 vCPUs (AMD EPYC).", "r²SCAN single points of the bicrystal and the perfect crystal, in our DFT code (66 atoms): 968 s on 16 vCPUs (AMD EPYC).", "search for the weakest cut, on the learned potential PET-MAD (66 atoms): 59 s on 16 vCPUs (Intel Xeon).", "r²SCAN relaxation and single point of the cleaved cell, in our DFT code, 2 runs (66 atoms): 2,894 to 3,401 s each on 16 vCPUs (AMD EPYC).", "PBEsol relaxation of the bulk, in our DFT code (1 atoms): 12 s on 16 vCPUs (AMD EPYC).", "PBEsol single points of the bicrystal and the perfect crystal, in our DFT code (66 atoms): 415 s on 16 vCPUs (AMD EPYC).", "PBEsol single point of the cleaved cell, in our DFT code (66 atoms): 458 s on 16 vCPUs (AMD EPYC).", "RPBE relaxation of the bulk, in our DFT code (1 atoms): 13 s on 16 vCPUs (AMD EPYC).", "RPBE single points of the bicrystal and the perfect crystal, in our DFT code (66 atoms): 429 s on 16 vCPUs (AMD EPYC).", "RPBE single point of the cleaved cell, in our DFT code (66 atoms): 456 s on 16 vCPUs (AMD EPYC).", "r²SCAN single points of the bicrystal and the perfect crystal, in our DFT code, 2 runs (130 to 134 atoms): 1,807 to 2,111 s each on 32 vCPUs (AMD EPYC)."]}